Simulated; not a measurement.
{"formula": "Y2NICl2", "space_group": "C2/m", "property": "refractive index and optical absorption", "method": {"name": "r²SCAN+rVV10 by independent particles, moved to HSE06's gap, without excitons, local fields, phonons or spin–orbit coupling", "program": "dft", "known_error": "In our tests on 54 crystals with direct gaps over 1.2 eV, it missed the refractive index measured below the gap by 3% on average, while Abbe numbers were about a quarter too high, and absorption near the edge was often only half the measured."}, "notes": ["Local fields would lower the index and the absorption most for light polarised perpendicular to its layers. In our tests on four layered semiconductors, that index less the one within the layers was 0.2 to 0.6 too high, so a large birefringence may be half the real one, and a small one many times too small or of the wrong sign. If p, d or f levels of I form a band edge, spin–orbit coupling mixes them, which can brighten a weak or forbidden transition, though not one that parity forbids, and can shrink the spread between polarisations.", "The onsets share the error of HSE06's gap. In our tests on 150 semiconductors to which it gave 1 to 4 eV, HSE06 missed the measured gap by 0.3 eV on average, and was up to about 1 eV too narrow in ionic ones.", "Coordinates of k are in the reciprocal axes of the conventional cell.", "The remaining notes are on the crystal's structure and ground state.", "The gap of a halide in r²SCAN+rVV10 is typically 25 to 35% too narrow, by our tests."], "caution": "Some of these results are doubtful; see the notes after them.", "structure": {"cell": {"a": 19.086, "b": 3.854, "c": 12.171, "beta": 133.01}, "sites": [["Y", "4i", 0.0798, 0, 0.1875], ["Y", "4i", 0.3576, 0, 0.0039], ["N", "4i", 0.0805, 0, 0.0061], ["I", "4i", 0.2472, 0, 0.6525], ["Cl", "4i", 0.1648, 0, 0.8469], ["Cl", "4i", 0.4632, 0, 0.7079]], "relaxed_in": "r²SCAN+rVV10", "starting_structure": "a calculated one, made by putting other elements into a structure from the Materials Project or the Crystallography Open Database and relaxing it with the learned potential PET-OMat"}, "values": {"refractive_index_at_long_wavelengths": 2.02, "electronic_permittivity": 4.08, "refractive_index_at_589_nm": 2.09, "refractive_index_at_589_nm_by_polarisation": {"at 8° from c": 2.07, "along b": 2.08, "nearly perpendicular to the bc plane": 2.11}, "birefringence_at_long_wavelengths": 0.035, "birefringence_at_589_nm": 0.036, "abbe_number": 20, "onset_of_direct_absorption_at_1_per_μm_eV": 3.12, "onset_above_band_gap_eV": 0.26, "onset_of_direct_absorption_at_10_per_μm_eV": 4.06, "direct_absorption_at_589_nm_per_μm": 0, "efficiency_of_an_ideal_solar_cell_0.5_μm_thick_by_direct_absorption_percent": 3.1}, "ground_state": {"method": "r²SCAN+rVV10", "program": "dft", "energy_above_hull_meV_per_atom": 41, "magnetic_order": "none"}, "notes_on_the_results": {"notes": ["Every transition is moved up by 0.60 eV, which makes the least direct gap 2.89 eV, as in HSE06. The band gap in HSE06 is 2.86 eV, and without phonons nothing is absorbed between the two.", "The transition across r²SCAN+rVV10's least direct gap, at the zone-boundary point k = (0, 0, 0.5), is forbidden or nearly so: its Kane energy 2|p|²/m is under 0.01 eV. The first transition at that point whose mean Kane energy is 1 eV or more lies 2.63 eV higher.", "Some polarisation reaches 1 per μm at 2.94 eV, and each has done so by 3.72 eV. But they don't all reach it at once until 4.14 eV.", "Up to 10 eV, the mean ε₂, smoothed by 0.1 eV, has peaks of 1.1 at 4.2 eV, 4.9 at 6.0 eV and 5.7 at 8.2 eV.", "Sunlight (AM1.5G) offers 2.7 mA/cm² above the band gap of 2.86 eV, of which a film 500 nm thick on a mirror, with no reflection at its front, absorbs 1.3. With only the radiative loss of a perfect absorber with that gap, a film's efficiency would be 3.1%.", "Spin–orbit coupling, which is left out, narrows the least direct gap by 0.12 eV, and may move the onsets by as much.", "The remaining notes are on the crystal's structure and ground state.", "The crystal's relaxation moved far from the starting structure."]}, "run_times": {"this_property": ["HSE06 single point with band energies (12 atoms, 36 k-points, bands at 3 k-points): 19 s on 16 vCPUs (AMD EPYC).", "r²SCAN+rVV10 single point with independent-particle optics (12 atoms, 48 k-points, 137 bands, k·p interpolation between the k-points): 65 s on 4 vCPUs (Intel Xeon).", "r²SCAN+rVV10 single point with independent-particle optics (12 atoms, 48 k-points, 1 k-point for the optics, 43 empty bands): 38 s on 4 vCPUs (Intel Xeon).", "Together these used 12 vCPU-minutes."]}}